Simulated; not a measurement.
{"formula": "Na4MoO2N2", "space_group": "P-1", "property": "relaxed structure and formation energy", "method": {"name": "r²SCAN", "program": "dft", "known_error": "On compounds other than oxides and halides in our tests, it missed measured formation enthalpies by 0.06 eV per atom and volumes by 1.6% on average. Its competing phases and elements may have used any of our builds. Put on one zero, their energies agreed within 0.13 meV per atom in nine of ten, but about one magnetic run in fifty ended in another state."}, "notes": ["A learned potential took the relaxation's first steps, and DFT finished it. No distortion of lower symmetry was looked for, except any that an order of spins or orbitals brings, so the crystal may be unstable against one.", "The hull is built from a list of measured and predicted phases of these elements, in the same method. Most of those were relaxed by a learned potential and then loosely by DFT, which in a few left the potential's cell as it was.", "In our tests the cohesive energies of 22 transition metals missed by 0.4 eV per atom on average, and a compound carries its elements' errors in proportion.", "A label such as Na1 counts that element's sites, in the structure's order.", "The formation energy is relative to bcc Na, bcc Mo, O₂ molecules and N₂ molecules.", "Our list of phases has no other structure of this formula, so none was compared.", "The gap in r²SCAN is typically 20 to 30% too narrow, by our tests."], "structure": {"cell": {"a": 5.844, "b": 5.868, "c": 8.808, "alpha": 82.9, "beta": 71.77, "gamma": 68.94}, "sites": [["Na", "2i", 0.0205, 0.2612, 0.4422], ["Na", "2i", 0.1102, 0.7226, 0.1832], ["Na", "2i", 0.2591, 0.2384, 0.0165], ["Na", "2i", 0.445, 0.2418, 0.5988], ["Mo", "2i", 0.3413, 0.7199, 0.7626], ["O", "2i", 0.1407, 0.5162, 0.8141], ["O", "2i", 0.3477, 0.8434, 0.9468], ["N", "2i", 0.2054, 0.9622, 0.6376], ["N", "2i", 0.3446, 0.4559, 0.3535]], "relaxed_in": "r²SCAN", "before_relaxation": {"source": "a calculated one from the Materials Project", "space_group": "P-1", "cell": {"a": 5.917, "b": 5.951, "c": 8.985, "alpha": 82.81, "beta": 71.52, "gamma": 68.88}, "sites": [["Na", "2i", 0.0209, 0.2601, 0.4427], ["Na", "2i", 0.1128, 0.7235, 0.1837], ["Na", "2i", 0.2595, 0.2385, 0.0149], ["Na", "2i", 0.4435, 0.2423, 0.5975], ["Mo", "2i", 0.3417, 0.7198, 0.7622], ["O", "2i", 0.1402, 0.5156, 0.8143], ["O", "2i", 0.3497, 0.8437, 0.9452], ["N", "2i", 0.2047, 0.9623, 0.6377], ["N", "2i", 0.3433, 0.4568, 0.3541]]}}, "values": {"formation_energy_eV_per_atom": -1.253, "energy_above_hull_meV_per_atom": 0, "cohesive_energy_eV_per_atom": 4.05, "band_gap_eV": 2.71, "gap_is_direct": false, "least_direct_gap_eV": 2.78, "density_g_per_cm3": 3.08, "volume_Å3_per_atom": 14.87, "magnetic_order": "none", "dimensions_of_bonding": 3, "is_polar": false, "nearest_neighbours_Å": {"Mo–N": 1.79, "Mo–O": 1.87, "Na–O": 2.29, "Na–N": 2.4}, "neighbours": {"Na1": "4 N at 2.43 to 2.52 Å and 1 O at 2.72 Å [distorted NaN₄O square pyramid]", "Na2": "2 O at 2.30 and 2.36 Å and 2 N at 2.40 Å [NaO₂N₂ tetrahedron, angles 96 to 121°]", "Na3": "4 O at 2.29 to 2.39 Å [NaO₄, with angles of 84 to 126°]", "Na4": "1 O at 2.44 Å and 4 N at 2.45 to 2.63 Å", "Mo": "2 N at 1.79 Å and 2 O at 1.87 and 1.88 Å [MoN₂O₂ tetrahedron]", "O1": "1 Mo at 1.88 Å and 5 Na at 2.36 to 2.72 Å", "O2": "1 Mo at 1.87 Å and 3 Na (1 at 2.29 and 2 at 2.30 Å)", "N1 and N2": "1 Mo at 1.79 Å and 5 Na at 2.40 to 2.63 Å"}, "shortest_distances_of_other_pairs_Å": {"Na–Na": 3.0, "Na–Mo": 3.05}, "lowest_mixture_of_other_formulas": [{"formula": "Na5MoO4N", "space_group": "Cmcm", "share_of_atoms": 0.611, "formation_energy_eV_per_atom": -1.648, "structure_is_from": "the Materials Project"}, {"formula": "Na3MoN3", "space_group": "Cc", "share_of_atoms": 0.389, "formation_energy_eV_per_atom": -0.545, "structure_is_from": "the Materials Project"}], "energy_above_that_mixture_meV_per_atom": -34}, "notes_on_the_results": {"notes": ["Through its 1 to 4 O and 0 to 4 N, each Na shares edges with 2 to 7 Na and 0 to 2 Mo, and corners with 6 to 8 Na (Na–N/O–Na 81 to 165°) and 1 to 4 Mo. Through its 2 O and 2 N, Mo shares edges with 3 Na, and corners with 12 Na.", "The relaxed crystal is itself among the listed phases, one from the Materials Project, and the Materials Project or the COD lists a sample in its space group.", "No moments survive from a start with parallel spins.", "The band gap is indirect, from the zone-boundary point k = (0.5, 0.5, 0.5) to Γ. The least direct gap lies at Γ. Here k is in the reciprocal axes of the conventional cell."]}, "run_times": {"relaxation_and_ground_state": ["The learned potential PET-MAD, first guess at the structure, which DFT may not use (18 atoms): 11 s on 4 vCPUs (AMD EPYC).", "r²SCAN single point, 2 runs (18 atoms): 8 s (32 k-points, spin-polarised) and 12 s (168 k-points) on 16 vCPUs (AMD EPYC).", "r²SCAN relaxation (18 atoms, 32 k-points, 5 steps): 10 s on 16 vCPUs (AMD EPYC).", "r²SCAN single point with band energies, 2 runs (18 atoms, 32 k-points): 9 s (bands at 29 k-points) and 13 s (bands at 145 k-points) on 16 vCPUs (AMD EPYC).", "Together these used 15 vCPU-minutes."]}}